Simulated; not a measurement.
{"formula": "SrCoCmO4", "space_group": "I4mm", "property": "relaxed structure and formation energy", "method": {"name": "r²SCAN+U (U = 2.3 eV on Co)", "program": "dft", "known_error": "On oxides and halides with a U in our tests, it missed measured formation enthalpies by 0.03 eV per atom and volumes by 1% on average."}, "notes": ["DFT took every step of the relaxation. No distortion of lower symmetry was looked for, except any that an order of spins or orbitals brings, so the crystal may be unstable against one.", "The values with spin–orbit coupling rest on a further run, with no atom moved and the spins started along c. All the others leave it out. With Pa to Cm we haven't tested the coupling's effect on the formation energy against measurement, and it can differ much between functionals and between programs.", "The hull is built from a list of measured and predicted phases of these elements, in the same method. Most of those were relaxed by a learned potential and then loosely by DFT, which in a few left the potential's cell as it was.", "The energies of the metals with a U, and of O₂, F₂ and Cl₂, each have a shift that is fitted to measured formation enthalpies.", "The density takes Cm's mass number as 247.", "A label such as O1 counts that element's sites, in the structure's order.", "Nearly all the compounds of Cm from which the hull is built are copies of like elements' compounds, so a missing competing phase is likelier than usual.", "Curium has no stable isotope, so this crystal is radioactive.", "Its gap is called direct or indirect in the zone of the magnetic cell, which is twice as large as the crystal's primitive cell and folds its bands.", "In our tests on oxides, the gap in r²SCAN with a U missed measured ones by 0.5 eV on average, and was about as often too wide as too narrow.", "With spin–orbit coupling a gap in r²SCAN+U is usually too narrow, so it needn't be nearer the real one than the gap without.", "r²SCAN+U can choose the wrong magnetic order, or give one to a crystal that really has none."], "caution": "Some of these results are doubtful; see the notes after them.", "structure": {"cell": {"a": 3.769, "c": 12.173}, "sites": [["Sr", "2a", 0, 0, 0], ["Co", "2a", 0, 0, 0.3614], ["Cm", "2a", 0, 0, 0.7194], ["O", "2a", 0, 0, 0.1983], ["O", "2a", 0, 0, 0.5262], ["O", "4b", 0, 0.5, 0.3493]], "relaxed_in": "r²SCAN+U (U = 2.3 eV on Co)", "before_relaxation": {"source": "a guess, made by putting other elements into another crystal's structure, with its cell estimated from like compounds, by learned potentials and a fit to DFT's volumes", "space_group": "I4mm", "cell": {"a": 3.752, "c": 12.243}, "sites": [["Sr", "2a", 0, 0, 0], ["Co", "2a", 0, 0, 0.3629], ["Cm", "2a", 0, 0, 0.7204], ["O", "2a", 0, 0, 0.1993], ["O", "2a", 0, 0, 0.5268], ["O", "4b", 0, 0.5, 0.3492]]}}, "values": {"formation_energy_eV_per_atom": -2.637, "energy_above_hull_meV_per_atom": 0, "band_gap_eV": 1.5, "gap_is_direct": true, "least_direct_gap_eV": 1.5, "density_g_per_cm3": 8.79, "volume_Å3_per_atom": 12.35, "magnetic_order": "antiferromagnetic", "kind_of_order_is_decided_in_this_method": true, "net_moment_μB_per_formula_unit": 0.0, "formation_energy_with_spin_orbit_eV_per_atom": -2.627, "band_gap_with_spin_orbit_eV": 1.13, "dimensions_of_bonding": 3, "is_polar": true, "nearest_neighbours_Å": {"Co–O": 1.89, "Cm–O": 2.35, "Sr–O": 2.41}, "neighbours": {"Sr": "9 O (1 at 2.41, 4 at 2.63 and 4 at 2.68 Å)", "Co": "6 O (4 at 1.89, 1 at 1.99 and 1 at 2.01 Å) [CoO₆ octahedron, angles 86 to 94°]", "Cm": "9 O (1 at 2.35, 4 at 2.46 and 4 at 2.68 Å)", "O1": "1 Co at 1.99 Å, 1 Sr at 2.41 Å and 4 Cm at 2.68 Å", "O2": "1 Co at 2.01 Å, 1 Cm at 2.35 Å and 4 Sr at 2.68 Å", "O3": "2 Co at 1.89 Å (171° apart), 2 Cm at 2.46 Å and 2 Sr at 2.63 Å"}, "shortest_distances_of_other_pairs_Å": {"Sr–Co": 3.15, "Co–Cm": 3.18, "Sr–Cm": 3.42, "Sr–Sr": 3.77, "Co–Co": 3.77, "Cm–Cm": 3.77}, "lowest_mixture_of_other_formulas": [{"formula": "Sr3Co2O6", "space_group": "R-3c", "share_of_atoms": 0.393, "formation_energy_eV_per_atom": -2.286, "structure_is_from": "the Materials Project"}, {"formula": "Cm2O3", "space_group": "Ia-3", "share_of_atoms": 0.357, "formation_energy_eV_per_atom": -3.588, "structure_is_by_analogy": true}, {"formula": "SrCo2O4", "space_group": "Pmmn", "share_of_atoms": 0.25, "formation_energy_eV_per_atom": -1.83, "structure_is_by_analogy": true}], "energy_above_that_mixture_meV_per_atom": 0}, "notes_on_the_results": {"notes": ["One compound that might be among its lowest competing phases, Co₃Cm₄O₁₀ (structure by analogy, space group P2_1/c, with 68 atoms in its primitive cell), went uncalculated, so the energy above the hull may be too low.", "Through its 9 O, Sr shares faces with 4 Sr, 4 Co and 1 Cm, edges with 4 Cm, and corners with 4 Sr, 1 Co and 4 Cm. Through its 6 O, Co shares faces with 4 Sr and 4 Cm, and corners with 1 Sr, 4 Co (Co–O–Co 171°) and 1 Cm. Through its 9 O, Cm shares faces with 1 Sr, 4 Co and 4 Cm, edges with 4 Sr, and corners with 4 Sr, 1 Co and 4 Cm.", "The formation energy is relative to fcc Sr (ferromagnetic in r²SCAN, unlike the real metal; the moments lower that metal by about 8 meV per Sr atom), Co's fitted energy, antiferromagnetic distorted double hcp Cm and O₂'s fitted energy.", "Another structure of this formula, one built by analogy with a form of SrSmCoO₄, in space group Cmc2_1, lies 12 meV per atom above the crystal.", "The relaxed crystal is itself among the listed phases, one built by analogy with a form of SrNdCoO₄.", "Occupations of the d shells' natural orbitals, out of 1 for each spin, with U = 2.3 eV on Co: Co, 1.00, 0.99 × 2, 0.33, 0.31 in both spins."]}, "run_times": {"relaxation_and_ground_state": ["r²SCAN+U single point, 21 runs (spin-polarised): from 15 s (7 atoms, 100 k-points) to 5.2 min (7 atoms, 96 k-points) on 4 vCPUs (Intel Xeon), summing to 25 min.", "r²SCAN+U single point, 4 runs (spin-polarised, light settings): from 23 s (14 atoms, 120 k-points) to 5.5 min (28 atoms, 60 k-points) on 16 vCPUs (Intel Xeon), summing to 6.9 min.", "r²SCAN+U search for the lowest filling of the orbitals, 2 runs (7 atoms, spin-polarised, light settings): 2.8 min (30 k-points) and 2.8 min (32 k-points) on 4 vCPUs (Intel Xeon).", "r²SCAN+U relaxation (7 atoms, 100 k-points, spin-polarised, 7 steps): 2.4 min on 4 vCPUs (Intel Xeon).", "r²SCAN+U relaxation, 4 runs (spin-polarised): from 46 s (7 atoms, 120 k-points, 6 steps) to 3.5 min (7 atoms, 432 k-points, 6 steps) on 16 vCPUs (Intel Xeon), summing to 8.6 min.", "r²SCAN+U single point with band energies, 2 runs (14 atoms, 216 k-points, spin-polarised): 46 s (bands at 11 k-points) and 99 s (bands at 93 k-points) on 16 vCPUs (Intel Xeon).", "r²SCAN+U single point with band energies (14 atoms, 36 k-points, bands at 14 k-points, spin-polarised): 83 s on 4 vCPUs (Intel Xeon).", "r²SCAN+U+SOC single point with band energies, 2 runs (14 atoms, 36 k-points): 1.7 min (bands at 14 k-points) and 6.8 min (with a search for the band edges over many further k-points) on 16 vCPUs (Intel Xeon).", "Together these used 9.3 vCPU-hours."]}}